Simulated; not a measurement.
{"formula": "Ba2DyUO6", "space_group": "I4/m", "property": "effective masses", "method": {"name": "r²SCAN+U without spin–orbit coupling or phonons, as the bare bands' conductivity masses, averaged over each edge's carriers at 300 K", "program": "Our DFT code and BoltzTraP2 26.3.1"}, "notes": ["A carrier's mass is the harmonic mean over directions.", "The distance to the next band is the least at one k-point, among the states within 0.1 eV of the edge.", "The masses are averaged over magnetic domains.", "Real 4f levels, which are left out, can lie within the gap, and then take the place of a band edge.", "The moments are held in their order, which a real crystal may have lost at 300 K. Another order, even of nearly the same energy, can halve or double a heavy mass.", "Values are capped at 50 mₑ. A heavier mass is only rough, and the interpolation's noise can make it far too light.", "These masses can depend strongly on the U, and with the same U two codes differed by a quarter in one of our tests. Real carriers in such a crystal may hop as small polarons, which are left out.", "In reality an actinide's 5f bands are much changed by spin–orbit coupling and by correlation, which are left out, so the figures for any edge that is made of them are only a rough guide.", "The remaining notes are on the crystal's structure and ground state.", "Dy is calculated as trivalent, with its 4f electrons held in the core, so their moment and levels are left out. Its PAW file is pslibrary's, regenerated with an added f projector that was set by agreement with VASP.", "The ground state's moments on uranium are the spins alone, without the orbital moments that spin–orbit coupling brings. The real moments on uranium, and their order, may be quite different, or they may vanish.", "The ground state's band edges weren't searched for again with spin–orbit coupling, so its gap with that may be too wide. VASP's runs for spin–orbit coupling didn't start from the ground state's filling of the orbitals, and with a U they may have ended in others.", "In our tests on UO₂, CeO₂ and CeF₃, the gap in r²SCAN+U was about 1 to 3 eV too narrow (against the measured gaps in Chen and Kaltsoyannis, J. Phys. Chem. C 126, 11426, 2022; Lukens et al., Chemical Science, 2023; and Itoh et al., Journal of Luminescence, 2009).", "With spin–orbit coupling a gap in r²SCAN+U is usually too narrow, so it needn't be nearer the real one than the gap without.", "The ground state's values with spin–orbit coupling are our DFT code's without it, plus the changes that VASP finds in r²SCAN+U, since our DFT code can't add it with our PAW files that hold 4f electrons in the core.", "r²SCAN+U can choose the wrong magnetic order, or give one to a crystal that really has none."], "caution": "Some of these results are doubtful; see the notes after them.", "values": {"electron_mass_mₑ": 3.3, "electron_masses_by_direction_mₑ": {"in the ab plane": 3.6, "along c": 2.8}, "electron_density_of_states_mass_mₑ": 6.5, "effective_density_of_conduction_states_at_300_K_per_cm3": 4.1e+20, "distance_to_the_next_conduction_band_of_its_spin_eV": 0.04, "hole_mass_mₑ": "over 50", "hole_masses_by_direction_mₑ": {"in the ab plane": "over 50", "along c": "over 50"}, "hole_density_of_states_mass_mₑ": 35, "effective_density_of_valence_states_at_300_K_per_cm3": 5.3e+21, "distance_to_the_next_valence_band_of_its_spin_eV": 1.34}, "structure": {"cell": {"a": 6.116, "c": 8.814}, "sites": [["Ba", "4d", 0, 0.5, 0.25], ["Dy", "2a", 0, 0, 0], ["U", "2b", 0, 0, 0.5], ["O", "4e", 0, 0, 0.2554], ["O", "8h", 0.2041, 0.3078, 0]], "relaxed_in": "r²SCAN+U (U = 1 eV on uranium)", "starting_structure": "a calculated one from the Alexandria database"}, "ground_state": {"method": "r²SCAN+U", "program": "our DFT code", "energy_above_hull_meV_per_atom": 0, "magnetic_order_without_4f_moments": "antiferromagnetic", "kind_of_order_is_decided_in_this_method": false}, "notes_on_the_results": {"notes": ["Holes: 2300 mₑ in the ab plane and 5600 along c, with a harmonic mean of 2900. Their density-of-states mass, with all bands and valleys, is 35.3 mₑ. At the edge's own wavevector, the next band of its spin lies 1.53 eV lower. Among the states within 0.1 eV of the edge, that vertical distance falls to about 1.34 eV.", "The magnetic cell is twice as large as the crystal's primitive cell. That folds the bands, so the next band can be the same one, brought from another wavevector.", "The remaining notes are on the crystal's structure and ground state.", "The magnetic order is undecided, since the lowest states are too close to rank with confidence.", "The gap depends on the order: in r²SCAN+U and on the same k-points, another state, with a net moment of 1.0 μB per formula unit, has a gap that is 0.07 eV narrower."], "on_the_method": {"known_error": "We have no test on magnets or on bands as narrow as its electrons' and holes', whose masses depend strongly on the functional and the U, and whose real carriers often hop as small polarons."}}, "run_times": {"this_property": ["Our DFT code, r²SCAN+U single point with band energies, 6 runs (20 atoms, 108 k-points, spin-polarised): from 49 s (bands at 1 k-point) to 3.6 min (bands at 320 k-points) on 16 vCPUs (Intel Xeon), summing to 12 min.", "BoltzTraP2, band interpolation and Boltzmann transport (20 atoms, 20 bands, 618 irreducible k-points): 10 s on 4 vCPUs (AMD EPYC).", "Together these used 3.3 vCPU-hours."]}}